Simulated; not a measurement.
{"material": "amorphous Si₆₄Ca₃₆ oxynitride with 44% N", "family": "silicate glasses and oxynitrides", "design": {"base": "Si", "second": "Ca", "second_percent": 36, "third": null, "third_percent": 0, "fourth": null, "fourth_percent": 0, "nitrogen": 44}, "nominal_atomic_percent": {"Ca": 15.36, "N": 25.23, "O": 32.11, "Si": 27.3}, "method": "The learned potential PET-MAD-S 1.6 cooled 6 melts of about 102 atoms (starting temperature 3800 to 4200 K) at 85 to 93 K/ps, with its pressure corrected to DFT's, to 45% of their starting temperature, and then to 300 K in a few ps. r²SCAN+rVV10 then relaxed each glass's atoms and volume at 0 K. Springs kept the hot anions from pairing. So fast a quench leaves more disorder than a real glass has, and the composition may really crystallise or unmix. VASP then calculated the cells in r²SCAN+rVV10 at one k-point, without spin. A cell counts as relaxed if no force is over 0.15 eV/Å. A learned potential proposes how the ions follow a strain or a field, and directions in which it slides are pinned. That can leave one cell's modulus a fifth too high. The moduli are Voigt's averages, an upper bound. Neighbours are counted within 1.32 times the cation's usual distance to its three nearest anions, and their means are over the cations. The mean bond length averages each kind of bond's median. The formation energy is from the elements' crystals and molecules, whose runs had their own cutoff and k-meshes, with no correction. The electrons' responses are plain r²SCAN's. The spectrum is of independent electrons on a finer mesh, with the empty bands raised by HSE06's shift. Tauc's line is fitted where α is 30,000 to 200,000 per cm, and no gap is given where it ends well below the cells' lowest transitions. The index is at 633 nm, from ε∞ in a finite field, with that spectrum's dispersion.", "check_against_measurements": {"summary": "Against measurements on dense films and bulk glasses of oxides and oxynitrides, this method's mean error, and its root-mean-square error in a change, were: density 1% low and 5% (45 cases); Young's modulus 18% low and 21% (29 cases); index 1% high and 3% (34 cases); dielectric constant κ 3% low and 37% (76 cases); Tauc gap 13% low and 23% (31 cases, and 1 with no value). Over amorphous materials of all sorts, they were 1% high and 2% for 50 bond lengths, and 1% high and 13% for 53 coordination numbers. No formation energy or thermal conductivity was compared.", "properties": {"density": {"bar": "met", "least_change_taken_as_resolved": "12%"}, "Young's modulus": {"bar": "missed, with an error in a change of 21% (23% among films), against a bar of 11% and 64% for predicting no change", "least_change_taken_as_resolved": "26%"}, "refractive index": {"bar": "missed, with an error in a change of 4.1% among films, against a bar of 3.5% and 19% for predicting no change", "least_change_taken_as_resolved": "7%"}, "dielectric constant κ": {"bar": "missed, with an error in a change of 37% (45% among films), against a bar of 15% and 90% for predicting no change", "least_change_taken_as_resolved": "45%"}, "Tauc gap": {"bar": "missed, with an error in a change of 23%, against a bar of 9% and 39% for predicting no change", "least_change_taken_as_resolved": "26%"}, "mean bond length": {"bar": "missed, with an error in a change of 2.7% among films, against a bar of 2% and 22% for predicting no change", "least_change_taken_as_resolved": "4%"}, "mean coordination number": {"bar": "missed, with an error in a change of 13% (15% among films), against a bar of 10% and 69% for predicting no change", "least_change_taken_as_resolved": "17%"}}}, "density_g_per_cm3": {"mean": 2.853, "standard_error": 0.031, "cells": 6}, "youngs_modulus_gpa": {"mean": 109.501, "standard_error": 4.784, "cells": 6}, "refractive_index": {"mean": 1.812, "standard_error": 0.008, "cells": 4}, "static_dielectric_constant": {"mean": 9.681, "standard_error": 0.369, "cells": 4}, "tauc_gap_ev": {"mean": 5.047, "standard_error": 0.133, "cells": 4}, "mean_coordination": {"mean": 4.696, "standard_error": 0.039, "cells": 6}, "mean_bond_length_angstrom": {"mean": 2.029, "standard_error": 0.005, "cells": 6}, "formation_energy_ev_per_atom": {"mean": -2.288, "standard_error": 0.008, "cells": 6}, "reuss_lower_bound_on_youngs_modulus_gpa": 96.497, "neighbours": {"Ca": {"N": {"number": 2.266, "median_distance_angstrom": 2.506}, "O": {"number": 3.681, "median_distance_angstrom": 2.388}}, "N": {"Ca": {"number": 1.383, "median_distance_angstrom": 2.506}, "Si": {"number": 2.344, "median_distance_angstrom": 1.711}}, "O": {"Ca": {"number": 1.774, "median_distance_angstrom": 2.388}, "Si": {"number": 1.544, "median_distance_angstrom": 1.659}}, "Si": {"N": {"number": 2.175, "median_distance_angstrom": 1.711}, "O": {"number": 1.813, "median_distance_angstrom": 1.659}}}, "spectrum": {"note": "Near and below the gap it includes the defect states that so fast a quench leaves.", "photon_energy_ev": [4.0, 4.5, 5.0, 5.5, 6.0, 6.5, 7.0, 7.5, 8.0], "epsilon_2": [0.002, 0.013, 0.048, 0.153, 0.392, 0.822, 1.389, 2.026, 2.513]}, "notes_on_the_results": {"remarks": ["HSE06's highest filled and lowest empty levels at Γ, which may be a defect's, lie 4.23, 4.58, 4.54, 3.92 eV apart in the cells. It puts the six levels on each side of the gap 1.01 eV further apart, on average, than r²SCAN does.", "Tauc's line is fitted to the cells' mean r²SCAN spectrum of independent electrons, raised by that much, where α is 30,000 to 200,000 cm⁻¹. α first reaches 10,000 cm⁻¹ at 5.15 eV and 100,000 cm⁻¹ at 6.35 eV.", "The cells' own indices are 1.808, 1.806, 1.835, 1.798, and those cells' mean density is 2.884 g/cm³."]}, "run_times": ["melt and quench on the learned potential PET-MAD-S 1.6 (with VASP's single points, to correct its pressure), 6 runs (96 to 103 atoms): 6,271 to 9,327 s each on 4 vCPUs (AMD EPYC).", "r²SCAN+rVV10 relaxation in VASP, 6 runs (96 to 103 atoms): 266 to 814 s each on 16 vCPUs (AMD EPYC, Intel Xeon).", "r²SCAN response to a field in VASP, 4 runs (101 to 103 atoms): 828 to 2,192 s each on 16 vCPUs (AMD EPYC, Intel Xeon).", "r²SCAN+rVV10 force constants in VASP, 4 runs (101 to 103 atoms): 607 to 811 s each on 16 vCPUs (AMD EPYC).", "r²SCAN+rVV10 elastic constants in VASP, 6 runs (96 to 103 atoms): 601 to 1,449 s each on 16 vCPUs (AMD EPYC, Intel Xeon).", "HSE06 levels in VASP, 4 runs (101 to 103 atoms): 180 to 328 s each on 16 vCPUs (AMD EPYC, Intel Xeon).", "r²SCAN optical spectrum in VASP, 4 runs (101 to 103 atoms): 601 to 1,071 s each on 16 vCPUs (AMD EPYC, Intel Xeon)."]}